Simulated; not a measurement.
{"material": "amorphous SiO₂/largely crystalline HfO₂ with an oxide layer of 50% U and 50% Zr", "family": "dipole layers between amorphous silica and largely crystalline hafnia", "design": {"dopant": "U", "codopant": "Zr", "share": 50}, "added_cations_1e14_per_cm2": {"U": 3.63, "Zr": 3.63}, "method": "Learned potentials made this structure. NEP89 quenched the two films, and PET-MAD relaxed them, and then, with every mass set to 25 u, melted the middle of the stack at 5000 K, held it at 3200 K for 4.5 ps, cooled it to 1400 K in 9 ps and then to 100 K, and relaxed it. r²SCAN at 500 eV (PAW, Γ point, dipole correction) then relaxed it for up to 12 steps, towards 0.12 eV/Å. Atoms tagged 0 stayed where the potentials put them, and those tagged 2 moved as one body. The undoped stacks' and crystalline oxides' values were calculated beforehand in the DFT code, with the same PAW files. A threshold shift is the vacuum step of a blank, which is the same stack with a layer of HfO₂, less this stack's.", "check_against_measurements": "This method missed its check: for six elements, differences between mean shifts were 0.32 V off, where 0.25 was allowed and predicting no change gives 0.44. That supports a large change's direction, and not its size. The other quantities are unchecked. No measured shift was compared for U. No measured shift was compared for Zr.", "limits": "There is no silicon channel, gate metal or fixed charge, and the layer was put at the interface by hand. The potentials have no explicit long-range electrostatics. PET-MAD's energies favour large dipoles more than r²SCAN's do, so it probably exaggerates differences between layers. The slab's free faces can set its gap. The melt's height is fixed by an assumed volume for each oxide, which the added thickness mostly repeats.", "note": "This is one small glass. Its step scatters from glass to glass by 0.6 to 1.2 V, depending on the layer, so only the mean of many is a prediction. A state's shares are as the DFT code divides it among the atoms, and another division would give other shares.", "zero_of_the_shifts": "The blank only adds HfO₂ to HfO₂, which should shift nothing, yet its vacuum step lies 0.26 ± 0.05 V from that of the stack with no layer, for an unknown cause. So the zero of these shifts is unsure by about that much, and those from the blank were mostly more negative than the measured ones. This layer's mean shift is negative from the blank and positive from the stack with no layer, so the calculation doesn't show which way it moves a threshold.", "threshold_shift_of_all_cells_V": {"mean": -0.184, "standard_error": 0.067, "cells": 123, "mean_from_the_stack_with_no_layer": 0.084}, "r2SCAN": {"vacuum_step_hafnia_less_silica_eV": -1.725, "slab_gap_eV": 1.484, "highest_filled_state_shares": {"Si": 0.0, "O": 0.85, "Hf": 0.01, "Zr": 0.01, "U": 0.13}, "lowest_empty_state_shares": {"Si": 0.0, "O": 0.14, "Hf": 0.01, "Zr": 0.0, "U": 0.85}, "threshold_shift_V": 0.564, "largest_force_left_eV_per_angstrom": 0.064, "dopants": {"U": {"effective_coordination_number": 4.42, "oxygen_bond_angstrom": 2.014, "share_of_its_oxygens_on_Si": 0.15, "share_of_its_oxygens_on_Hf": 0.6}, "Zr": {"effective_coordination_number": 4.89, "oxygen_bond_angstrom": 2.048, "share_of_its_oxygens_on_Si": 0.33, "share_of_its_oxygens_on_Hf": 0.5}}, "Si_O_Si_bridges": 43, "oxygens_on_one_Si": 10, "O_O_bonds": 0}, "structure_from_the_learned_potentials": {"cell_angstrom": [10.5, 10.5, 30.0], "elements": "Si Si O O Si O Si O Si Si O O O O O O Si O O Si O O Si O O O O O Si O O O O Si O O Si Si O O Si O Si Si O O Si Si O O O O O O Si O O O O O O O Si O O Si O Si Si O O Si O O O O O O Hf O Hf O O O Hf O O O O O O O Hf O O Hf O O O Hf O Hf Hf Hf Hf O Hf O Hf Hf O Hf O O O O O Hf O O Hf Hf O O Hf Hf O O O O O O O O O Hf Hf O O O Hf O Hf Hf O O Zr O U O O Zr O O O O O O U O O O O Zr O O U O Zr O U O", "tags": "0101000011100001110111100100111111100110000111000101011000111001111011102221111221112111112212221111212212212112212121122121211112111222112111121111111111111111111111111111", "positions_angstrom": [[4.026, 0.804, 6.12], [7.612, 6.678, 11.453], [7.85, 9.579, 5.274], [7.145, 7.058, 9.941], [6.425, 9.243, 6.031], [7.815, 1.216, 8.488], [9.622, 6.257, 5.949], [5.628, 2.714, 8.767], [3.626, 8.677, 9.936], [2.64, 2.44, 10.896], [0.87, 6.191, 11.927], [0.784, 2.546, 5.429], [5.471, 4.987, 5.48], [0.204, 5.222, 5.248], [9.85, 6.064, 7.568], [4.728, 7.79, 9.01], [7.047, 2.282, 9.401], [2.446, 9.617, 9.239], [6.724, 6.075, 7.541], [5.944, 6.63, 8.957], [10.341, 4.359, 9.623], [3.551, 3.568, 10.162], [9.039, 4.072, 10.5], [9.876, 7.841, 5.602], [8.093, 5.905, 5.439], [4.442, 9.561, 11.04], [2.8, 4.302, 5.368], [1.184, 4.244, 7.441], [8.398, 1.475, 11.815], [5.325, 0.153, 13.28], [1.261, 6.43, 9.245], [1.941, 1.69, 9.592], [3.508, 2.328, 15.445], [4.642, 3.981, 9.074], [5.348, 5.293, 9.668], [3.598, 0.368, 7.653], [8.024, 10.09, 8.397], [1.221, 7.188, 10.706], [9.253, 0.081, 11.812], [4.524, 2.376, 5.964], [1.084, 0.961, 5.732], [5.212, 10.276, 5.647], [9.383, 9.387, 5.844], [9.232, 9.105, 11.098], [8.577, 5.35, 11.374], [3.574, 1.401, 11.706], [1.238, 4.073, 5.83], [2.177, 0.593, 8.442], [4.113, 4.438, 7.621], [4.959, 9.905, 15.663], [6.049, 7.687, 5.633], [2.758, 7.652, 10.845], [2.629, 0.649, 5.251], [8.319, 9.431, 9.804], [6.184, 0.014, 14.669], [6.734, 9.429, 7.634], [9.28, 9.691, 7.449], [1.032, 0.646, 7.32], [7.855, 3.675, 9.472], [9.344, 2.755, 11.405], [2.719, 9.846, 13.137], [10.432, 10.447, 5.15], [4.257, 4.004, 6.063], [6.382, 6.408, 12.429], [8.47, 7.97, 11.986], [1.907, 9.383, 14.486], [0.169, 8.458, 10.709], [0.467, 5.274, 8.462], [4.013, 10.471, 12.334], [7.071, 1.542, 10.85], [9.386, 6.628, 16.285], [6.55, 6.152, 5.946], [5.492, 9.832, 24.038], [7.958, 8.413, 22.695], [2.943, 9.956, 24.151], [3.445, 5.215, 12.995], [1.342, 2.917, 20.474], [0.193, 1.222, 22.141], [2.178, 3.229, 18.595], [10.466, 9.983, 24.194], [9.794, 1.409, 23.841], [3.802, 6.729, 20.024], [0.24, 8.294, 22.245], [1.977, 9.251, 17.711], [9.561, 4.746, 23.708], [9.12, 3.785, 16.739], [9.262, 3.016, 20.208], [0.927, 9.818, 20.49], [5.377, 5.154, 21.936], [0.284, 4.755, 22.137], [3.054, 6.613, 24.079], [7.982, 4.561, 22.524], [4.904, 4.999, 19.783], [0.558, 3.072, 23.987], [8.427, 6.439, 24.169], [6.714, 10.017, 22.468], [5.543, 8.139, 21.845], [1.278, 3.077, 16.725], [8.506, 5.082, 18.857], [2.217, 7.672, 19.09], [5.522, 1.357, 22.232], [5.385, 8.252, 19.694], [4.197, 8.295, 23.589], [1.887, 3.068, 22.462], [7.963, 10.111, 18.186], [2.71, 8.322, 22.175], [1.599, 10.019, 22.545], [0.648, 4.582, 18.597], [4.249, 1.109, 23.842], [0.04, 1.226, 19.984], [3.913, 2.975, 20.283], [9.619, 8.088, 23.746], [0.367, 6.498, 24.05], [8.856, 6.586, 21.106], [2.788, 4.86, 22.234], [0.362, 8.874, 14.377], [5.775, 1.799, 24.85], [8.137, 6.91, 18.081], [4.841, 5.506, 15.511], [8.645, 3.018, 24.55], [6.923, 6.387, 22.651], [10.015, 5.0, 20.236], [8.033, 0.929, 23.12], [8.951, 10.329, 20.056], [4.317, 4.996, 23.743], [0.311, 5.043, 16.452], [7.609, 8.406, 19.466], [7.598, 4.728, 14.333], [6.353, 3.443, 19.737], [3.473, 3.073, 23.912], [6.11, 10.241, 20.547], [1.056, 6.663, 20.463], [6.555, 3.645, 16.962], [5.546, 6.825, 24.025], [2.727, 1.204, 22.32], [1.681, 6.523, 22.48], [3.248, 6.561, 16.128], [4.235, 1.578, 18.018], [6.005, 4.352, 24.529], [9.567, 9.958, 16.74], [8.149, 3.1, 18.482], [7.597, 8.441, 16.906], [9.625, 8.406, 20.446], [6.834, 2.866, 23.61], [6.951, 1.362, 18.564], [10.333, 4.293, 14.426], [9.056, 8.596, 15.38], [3.821, 4.409, 18.106], [5.28, 1.583, 19.862], [7.862, 1.832, 13.267], [9.934, 7.677, 18.685], [1.503, 4.777, 13.143], [9.656, 1.69, 15.175], [1.762, 6.497, 17.505], [1.87, 5.439, 15.174], [2.856, 8.233, 15.18], [1.663, 3.175, 11.935], [7.482, 9.554, 14.501], [5.005, 3.008, 16.113], [1.9, 0.147, 15.548], [6.555, 1.364, 15.531], [5.492, 3.316, 14.109], [6.178, 6.373, 19.032], [5.29, 5.187, 13.576], [3.65, 9.359, 19.527], [5.717, 9.722, 18.14], [8.481, 3.161, 14.77], [4.096, 7.708, 17.65], [0.502, 1.142, 16.651], [1.482, 1.273, 18.514], [3.802, 9.816, 17.311], [9.43, 1.455, 18.157]]}, "structure_after_r2SCAN": {"cell_angstrom": [10.5, 10.5, 30.0], "elements": "Si Si O O Si O Si O Si Si O O O O O O Si O O Si O O Si O O O O O Si O O O O Si O O Si Si O O Si O Si Si O O Si Si O O O O O O Si O O O O O O O Si O O Si O Si Si O O Si O O O O O O Hf O Hf O O O Hf O O O O O O O Hf O O Hf O O O Hf O Hf Hf Hf Hf O Hf O Hf Hf O Hf O O O O O Hf O O Hf Hf O O Hf Hf O O O O O O O O O Hf Hf O O O Hf O Hf Hf O O Zr O U O O Zr O O O O O O U O O O O Zr O O U O Zr O U O", "tags": "0101000011100001110111100100111111100110000111000101011000111001111011102221111221112111112212221111212212212112212121122121211112111222112111121111111111111111111111111111", "positions_angstrom": [[4.026, 0.804, 6.12], [7.635, 6.794, 11.4], [7.85, 9.579, 5.274], [7.121, 7.148, 9.905], [6.425, 9.243, 6.031], [7.815, 1.216, 8.488], [9.622, 6.257, 5.949], [5.628, 2.714, 8.767], [3.648, 8.674, 9.841], [2.673, 2.431, 10.853], [0.943, 6.217, 11.887], [0.784, 2.546, 5.429], [5.471, 4.987, 5.48], [0.204, 5.222, 5.248], [9.85, 6.064, 7.568], [4.707, 7.763, 8.908], [7.053, 2.288, 9.39], [2.433, 9.604, 9.202], [6.724, 6.075, 7.541], [5.943, 6.638, 8.929], [10.356, 4.357, 9.646], [3.538, 3.592, 10.126], [9.032, 4.129, 10.512], [9.876, 7.841, 5.602], [8.093, 5.905, 5.439], [4.526, 9.576, 10.879], [2.8, 4.302, 5.368], [1.184, 4.244, 7.441], [8.395, 1.488, 11.824], [5.416, 0.135, 13.12], [1.277, 6.437, 9.219], [1.934, 1.683, 9.589], [3.676, 2.293, 15.247], [4.657, 3.994, 9.064], [5.386, 5.294, 9.671], [3.598, 0.368, 7.653], [8.024, 10.09, 8.397], [1.272, 7.218, 10.661], [9.352, 0.164, 11.732], [4.524, 2.376, 5.964], [1.084, 0.961, 5.732], [5.212, 10.276, 5.647], [9.383, 9.387, 5.844], [9.31, 9.166, 11.062], [8.569, 5.455, 11.299], [3.66, 1.415, 11.624], [1.238, 4.073, 5.83], [2.177, 0.593, 8.442], [4.113, 4.438, 7.621], [5.076, 9.585, 15.388], [6.049, 7.687, 5.633], [2.813, 7.665, 10.795], [2.629, 0.649, 5.251], [8.348, 9.451, 9.804], [6.259, -0.099, 14.495], [6.734, 9.429, 7.634], [9.28, 9.691, 7.449], [1.032, 0.646, 7.32], [7.879, 3.668, 9.481], [9.249, 2.894, 11.577], [2.825, 9.801, 12.962], [10.432, 10.447, 5.15], [4.257, 4.004, 6.063], [6.413, 6.57, 12.401], [8.544, 8.038, 11.959], [2.013, 9.335, 14.294], [0.235, 8.499, 10.68], [0.467, 5.274, 8.462], [4.106, 10.464, 12.18], [7.088, 1.569, 10.851], [9.529, 6.586, 16.08], [6.55, 6.152, 5.946], [5.647, 9.731, 23.792], [8.112, 8.312, 22.449], [3.097, 9.854, 23.905], [3.614, 5.116, 12.848], [1.524, 2.774, 20.229], [0.337, 1.086, 21.882], [2.318, 3.104, 18.351], [10.62, 9.882, 23.948], [9.948, 1.308, 23.595], [3.941, 6.702, 19.811], [0.392, 8.209, 22.004], [2.154, 9.218, 17.498], [9.715, 4.645, 23.462], [9.294, 3.754, 16.553], [9.434, 2.93, 19.956], [1.082, 9.648, 20.19], [5.527, 5.059, 21.691], [0.443, 4.642, 21.891], [3.208, 6.512, 23.833], [8.136, 4.46, 22.278], [5.027, 4.964, 19.567], [0.712, 2.971, 23.742], [8.581, 6.338, 23.923], [6.868, 9.916, 22.222], [5.686, 8.078, 21.596], [1.424, 3.019, 16.498], [8.639, 5.027, 18.67], [2.341, 7.715, 18.966], [5.676, 1.256, 21.986], [5.535, 8.204, 19.432], [4.351, 8.194, 23.343], [2.041, 2.967, 22.216], [8.084, 10.057, 17.928], [2.864, 8.221, 21.929], [1.753, 9.918, 22.299], [0.815, 4.5, 18.394], [4.403, 1.008, 23.596], [0.154, 1.139, 19.723], [4.07, 2.847, 20.097], [9.774, 7.987, 23.5], [0.521, 6.397, 23.804], [9.004, 6.502, 20.935], [2.942, 4.759, 21.988], [0.465, 8.863, 14.144], [5.929, 1.698, 24.604], [8.266, 6.829, 17.826], [4.958, 5.429, 15.36], [8.799, 2.917, 24.304], [7.077, 6.286, 22.406], [10.168, 4.959, 20.009], [8.187, 0.828, 22.874], [9.081, 10.258, 19.805], [4.471, 4.895, 23.497], [0.47, 5.028, 16.328], [7.735, 8.325, 19.217], [7.779, 4.821, 14.086], [6.464, 3.373, 19.531], [3.628, 2.972, 23.666], [6.295, 10.173, 20.292], [1.201, 6.568, 20.245], [6.781, 3.6, 16.721], [5.7, 6.724, 23.78], [2.881, 1.103, 22.074], [1.835, 6.422, 22.235], [3.376, 6.526, 15.997], [4.296, 1.525, 17.83], [6.16, 4.25, 24.284], [9.694, 9.898, 16.488], [8.275, 3.059, 18.265], [7.729, 8.382, 16.676], [9.731, 8.331, 20.232], [6.989, 2.765, 23.364], [7.057, 1.312, 18.384], [10.457, 4.341, 14.258], [9.168, 8.534, 15.125], [3.942, 4.341, 17.929], [5.412, 1.489, 19.647], [7.841, 1.699, 13.3], [10.047, 7.538, 18.505], [1.651, 4.78, 13.027], [9.83, 1.752, 14.888], [1.908, 6.499, 17.375], [2.034, 5.375, 15.057], [2.906, 8.154, 15.01], [1.68, 3.123, 11.905], [7.599, 9.518, 14.295], [5.175, 2.952, 15.942], [2.05, 0.096, 15.362], [6.48, 1.164, 15.521], [5.761, 3.28, 13.991], [6.301, 6.29, 18.797], [5.451, 5.164, 13.436], [3.834, 9.376, 19.348], [5.867, 9.709, 17.885], [8.65, 3.247, 14.526], [4.258, 7.708, 17.469], [0.581, 1.113, 16.377], [1.547, 1.174, 18.24], [3.942, 9.784, 17.034], [9.499, 1.385, 17.89]]}, "run_times": ["melt and quench of 2 cells with the learned potential PET-MAD, 64 runs (172 atoms): 4,223 to 6,069 s each on 4 vCPUs (AMD EPYC).", "r²SCAN relaxation, 127 runs (172 atoms): 439 to 5,403 s each on 16 vCPUs (AMD EPYC, Intel Xeon).", "HSE06 single point, 4 runs (172 atoms): 706 to 1,193 s each on 16 vCPUs (AMD EPYC, Intel Xeon)."]}